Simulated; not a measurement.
{"formula": "GaAlN2", "space_group": "P-4m2", "property": "point defect", "of": {"defect": "Mg on Al's site"}, "method": {"name": "r²SCAN supercell at one k-point, searched from several starting structures in PBEsol, corrected for its size, and set against HSE06's band edges", "program": "VASP 6.6.1, with our DFT code for the band edges and the permittivity, and pydefect 0.10.1 for the correction", "known_error": "Twenty-four acceptors' levels were 0.26 eV from measured ones on average, and mostly too deep, and localised holes were up to 0.8 eV too deep; formation energies were 0.5 eV off for Schottky and Frenkel pairs, nearly all in halides, and a like calculation of neutral oxygen vacancies was 0.8 eV off."}, "notes": ["Charges from +1 to −1 were calculated, in a supercell of 72 atoms whose images lie 9.9 Å apart. There, at one mean-value k-point, away from Γ, VASP relaxed nine defect structures with PBEsol, and then, with r²SCAN, the best at each charge that the defect held. A relaxation stops, often at its first step in the second functional, once it is predicted to gain under 4 meV more in the first or 8 meV in the second, and that gain is counted. One that runs out of steps may have up to 50 meV left. The size correction (after Kumagai and Oba) uses a static permittivity of 8.8 to 8.9 by axis.", "The remaining notes are on the crystal's structure and ground state.", "The gap in r²SCAN is typically 20 to 30% too narrow, by our tests."], "caution": "Some of these results are doubtful; see the notes after them.", "values": {"host_band_gap_eV": 4.17, "stable_charges": [0, -1], "further_charges_may_be_stable": true, "transition_levels": [{"charges": "0/-1", "above_valence_band_eV": 0.8, "below_conduction_band_eV": 3.37, "kind": "hole localised at the defect"}], "formation_energy_with_fermi_level_at_valence_band_top_eV": {"0": 2.21, "-1": 3.01}, "formation_energy_with_fermi_level_in_mid_gap_eV": 0.93, "growth_for_these_energies": {"favours_the_defect": "most", "chemical_potentials_from_elements_at_0_K_eV": {"Mg": -0.85, "Al": -2.23}, "in_equilibrium_with": ["the phases into which the crystal would decompose, in its place", "N₂ gas at 1000 K and 1 bar", "solid AlN from the Materials Project", "solid Mg₃N₂ from the Materials Project"]}, "unpaired_electrons": {"0": 1, "-1": 0}}, "structure": {"cell": {"a": 3.139, "c": 4.423}, "sites": [["Ga", "1a", 0, 0, 0], ["Al", "1c", 0.5, 0.5, 0.5], ["N", "2g", 0, 0.5, 0.2609]], "relaxed_in": "r²SCAN", "starting_structure": "a calculated one from the Open Quantum Materials Database"}, "ground_state": {"method": "r²SCAN", "program": "our DFT code", "energy_above_hull_meV_per_atom": 16, "magnetic_order": "none"}, "notes_on_the_results": {"notes": ["Aligned by the mean electrostatic potential, HSE06's valence-band top lies 0.62 eV below r²SCAN's, and its conduction-band bottom 0.18 eV above r²SCAN's, whose gap is 3.37 eV with the supercell's settings. Unless it is said below, a deep level stays put while those edges move, so its depth changes by that edge's shift.", "At the level (0/−1) the hole is localised on a single N (one with 1 Al, 2 Ga and 1 Mg neighbours). Its energy is taken from the orbital that it empties, in the distorted cell with that orbital filled, since r²SCAN would spread it out, and moves with the valence-band top from r²SCAN to HSE06. In our tests holes that spread this far over their neighbours came out 0.2 to 0.3 eV too deep in a cell of the usual size. It isn't known whether the defect can turn positive, since no starting structure put a second hole into the first one's distortion.", "At a charge of −1, it has 4 N at 2.02 Å, where Al had 4 N at 1.89 Å. At a charge of 0 the defect has the localised hole. 51% of its orbital is on one N, with 6% on another N nearby. The first N's bond to Al, of 1.84 Å, lengthens by 0.05 Å, its 2 bonds to Ga, of 1.91 Å, lengthen by 0.04 Å, and its bond to Mg, of 2.02 Å, lengthens by 0.14 Å.", "These energies put the crystal 16 meV per atom above its competing phases of other formulas, which is within the functional's error, so it is taken as level with them, which narrows the chemical potentials' range or fixes them.", "The following capture's numbers are only for information, and aren't settled, since the carrier is loosely trapped, and in GaN such a one's emission came out 0.8 eV too low. At a charge of 0 the defect can capture an electron from the conduction-band bottom, which frees 3.37 eV. The atoms then move, by 1.1 amu^½ Å in mass-weighted distance, and give 0.52 eV to phonons, so the emission peaks at 2.84 eV. Of that relaxation, 0.19 eV is the correction for the cell's size, mostly for the ions' polarisation beyond it. The motion and its forces are only those within the cell. By the forces that set off that motion, the phonons' mean energy is 68 meV, and so the Huang–Rhys factor is 7.7. That makes the band 0.44 eV wide at half its height in the cold, and 0.48 eV at 300 K. The two states' parabolas cross 3.9 eV up, which is the classical barrier to capture without light. Any error in HSE06's gap passes into these energies.", "With the Fermi level at the valence-band top, the formation energy is 3.89 eV at a charge of +1. By these runs that charge is never stable, and in a larger cell the defect may not keep it.", "N₂ is taken as no richer than at 1000 K and 1 bar, and all else is at 0 K. With the Fermi level less than 1.16 eV below the conduction-band bottom its energy is below zero, so it would form until it had pushed the Fermi level back.", "Only the nearest neighbours are listed, so longer bonds may be left out. HSE06 often makes so wide a gap too narrow, by a few tenths of an eV or, in the widest, by over 2 eV, so levels may lie further from one edge or both than is given, and one just inside the true gap may be missed. The edges' error also passes into the formation energies of charged states, and of those with a shallow or localised carrier.", "The remaining notes are on the crystal's structure and ground state.", "Another structure of this formula, one from the Materials Project in space group P3m1, lies 8 meV per atom below the crystal."]}, "run_times": {"this_property": ["Our DFT code, r²SCAN single point (4 atoms, 192 k-points): 4 s on 4 vCPUs (Intel Xeon).", "Our DFT code, HSE06 single point with band energies (4 atoms, 108 k-points, bands at 1 k-point): 6 s on 16 vCPUs (Intel Xeon).", "Our DFT code, r²SCAN single point with band energies (4 atoms, 567 k-points, bands at 4 k-points): 5 s on 4 vCPUs (Intel Xeon).", "Our DFT code, r²SCAN DFPT Γ-point phonons, permittivity and Born charges with their ground state (4 atoms, 192 k-points, further k-points of its own for the field's response): 11 s on 4 vCPUs (AMD EPYC).", "pydefect, finite-size charge corrections, 11 runs: 2 s each on 4 vCPUs (AMD EPYC), summing to 22 s.", "Its runs, timed or not, include those on the perfect crystal, and any on an element, but not those behind its hull of competing phases."]}}